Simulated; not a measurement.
{"material": "amorphous Ba₀.₉La₀.₁O₁.₀₅ on GaN", "family": "amorphous insulators on GaN and silicon carbide", "design": {"channel": "GaN", "host": "Ba", "guest": "La", "share": 0.1, "nitrogen": 0}, "what": "one periodic stack of amorphous Ba₀.₉La₀.₁O₁.₀₅ and GaN(0001), with two interfaces", "formula": "Ba41Ga120La4H18N120O56", "method": "Quenched from the melt with the learned potential PET-MAD, and partly relaxed in r²SCAN with the channel's inner planes held. The barriers use this stack's line-up, HSE06 edges for the channel, and dielectric-dependent PBE0 edges for the vibrating glass. The channel is two mirrored halves, whose backs are capped with hydrogen and face each other across a gap.", "check_against_measurements": {"summary": "Barriers for holes were compared with 18 photoemission values from three groups, mostly of simple oxides on GaN. A change of insulator within one group's values was 0.63 eV off, against 1.03 eV for predicting no change, but among the metal oxides alone it was hardly better than predicting no change. Barriers for electrons failed the same check (1.6 eV off, no better than no change), and oxynitrides, the interface's own dipole and the other properties are unchecked.", "properties": {"barrier for holes": {"bar": "missed, with an error in a change of 0.63 eV, where 0.5 was allowed and predicting no change gives 1.03", "least_change_taken_as_resolved": "0.65 eV"}}, "failed": {"barrier for electrons": "an error in a change of 1.63 eV, against a bar of 0.50 and 1.60 for predicting no change"}}, "known_limit": "Against 12 measured cases on GaN and SiC, ten of this method's conduction edges were within about 0.8 eV, as often high as low. MgO's was about 3 eV too low, and that of an oxide of Al and Ti 1.5 eV too high. So a change in the barrier for electrons between insulators was no better than predicting none.", "caveats": ["By our own rule, a cell is partly crystallised if its cations' strongest Bragg peak is over half a perfect crystal's. Glassy ones have 0.15 to 0.4 of it, and some lie between.", "The hybrid's gaps of these glasses can miss those of real films by about 2 eV either way. Silica's is 9.9 eV against a measured 8.9 (Afanas'ev and Stesmans, 2000), and MgO's barriers on GaN are 2.3 eV for holes and 0.1 for electrons, against a measured 1.2 and 2.8 (Supardan and colleagues, 2019)."], "quench_ps": 13.8, "partly_crystallised": false, "strongest_bragg_peak_of_the_cations": 0.323, "barriers_ev": {"electrons": 1.058, "holes": -0.346}, "r2scan_gap_at_one_k_point_ev": 1.336, "largest_force_left_ev_angstrom": 0.103, "structure_from_learned_potential": {"lattice_angstrom": [[9.567, 5.524, 0.0], [-9.567, 5.524, 0.0], [0.0, 0.0, 53.603]], "sites_fractional": [["Ga", 0.0036, 0.5043, 0.5251], ["Ga", 0.1861, 0.8356, 0.5211], ["Ga", 0.0083, 0.9987, 0.5269], ["Ga", 0.1648, 0.3393, 0.5265], ["Ga", 0.3441, 0.6857, 0.5222], ["Ga", 0.3447, 0.1807, 0.5259], ["Ga", 0.5046, 0.5302, 0.522], ["Ga", 0.6568, 0.8198, 0.5208], ["Ga", 0.4833, 0.9879, 0.5212], ["Ga", 0.6641, 0.3357, 0.5168], ["Ga", 0.8341, 0.6667, 0.5247], ["Ga", 0.8206, 0.1547, 0.5266], ["N", 0.1682, 0.6634, 0.5101], ["N", 0.3339, 0.0138, 0.5101], ["N", 0.171, 0.1726, 0.5141], ["N", 0.3284, 0.5062, 0.5117], ["N", 0.5074, 0.8414, 0.5084], ["N", 0.5033, 0.3522, 0.5122], ["N", 0.6781, 0.6701, 0.5086], ["N", 0.8333, 0.9931, 0.5139], ["N", 0.6565, 0.1621, 0.5125], ["N", 0.8353, 0.5004, 0.5117], ["N", 0.0095, 0.8316, 0.5135], ["N", 0.9905, 0.3273, 0.5138], ["Ga", 0.1664, 0.6655, 0.4742], ["Ga", 0.333, 0.0023, 0.4741], ["Ga", 0.167, 0.1675, 0.4766], ["Ga", 0.3313, 0.4997, 0.4751], ["Ga", 0.5006, 0.8336, 0.473], ["Ga", 0.4979, 0.3352, 0.4746], ["Ga", 0.6683, 0.6666, 0.4734], ["Ga", 0.8344, 0.9994, 0.4761], ["Ga", 0.6664, 0.1644, 0.4747], ["Ga", 0.8361, 0.5026, 0.4747], ["Ga", 0.0009, 0.8336, 0.4759], ["Ga", 0.999, 0.3325, 0.4765], ["N", 0.0, 0.5, 0.463], ["N", 0.1667, 0.8333, 0.463], ["N", 0.0, 0.0, 0.463], ["N", 0.1667, 0.3333, 0.463], ["N", 0.3333, 0.6667, 0.463], ["N", 0.3333, 0.1667, 0.463], ["N", 0.5, 0.5, 0.463], ["N", 0.6667, 0.8333, 0.463], ["N", 0.5, 0.0, 0.463], ["N", 0.6667, 0.3333, 0.463], ["N", 0.8333, 0.6667, 0.463], ["N", 0.8333, 0.1667, 0.463], ["Ga", 0.0, 0.5, 0.4265], ["Ga", 0.1667, 0.8333, 0.4265], ["Ga", 0.0, 0.0, 0.4265], ["Ga", 0.1667, 0.3333, 0.4265], ["Ga", 0.3333, 0.6667, 0.4265], ["Ga", 0.3333, 0.1667, 0.4265], ["Ga", 0.5, 0.5, 0.4265], ["Ga", 0.6667, 0.8333, 0.4265], ["Ga", 0.5, 0.0, 0.4265], ["Ga", 0.6667, 0.3333, 0.4265], ["Ga", 0.8333, 0.6667, 0.4265], ["Ga", 0.8333, 0.1667, 0.4265], ["N", 0.1667, 0.6667, 0.4146], ["N", 0.3333, 1.0, 0.4146], ["N", 0.1667, 0.1667, 0.4146], ["N", 0.3333, 0.5, 0.4146], ["N", 0.5, 0.8333, 0.4146], ["N", 0.5, 0.3333, 0.4146], ["N", 0.6667, 0.6667, 0.4146], ["N", 0.8333, 1.0, 0.4146], ["N", 0.6667, 0.1667, 0.4146], ["N", 0.8333, 0.5, 0.4146], ["N", 0.0, 0.8333, 0.4146], ["N", 1.0, 0.3333, 0.4146], ["Ga", 0.1667, 0.6667, 0.3781], ["Ga", 0.3333, 1.0, 0.3781], ["Ga", 0.1667, 0.1667, 0.3781], ["Ga", 0.3333, 0.5, 0.3781], ["Ga", 0.5, 0.8333, 0.3781], ["Ga", 0.5, 0.3333, 0.3781], ["Ga", 0.6667, 0.6667, 0.3781], ["Ga", 0.8333, 1.0, 0.3781], ["Ga", 0.6667, 0.1667, 0.3781], ["Ga", 0.8333, 0.5, 0.3781], ["Ga", 0.0, 0.8333, 0.3781], ["Ga", 1.0, 0.3333, 0.3781], ["N", 0.0, 0.5, 0.3661], ["N", 0.1667, 0.8333, 0.3661], ["N", 0.0, 0.0, 0.3661], ["N", 0.1667, 0.3333, 0.3661], ["N", 0.3333, 0.6667, 0.3661], ["N", 0.3333, 0.1667, 0.3661], ["N", 0.5, 0.5, 0.3661], ["N", 0.6667, 0.8333, 0.3661], ["N", 0.5, 0.0, 0.3661], ["N", 0.6667, 0.3333, 0.3661], ["N", 0.8333, 0.6667, 0.3661], ["N", 0.8333, 0.1667, 0.3661], ["Ga", 0.0, 0.5, 0.3296], ["Ga", 0.1667, 0.8333, 0.3296], ["Ga", 0.0, 0.0, 0.3296], ["Ga", 0.1667, 0.3333, 0.3296], ["Ga", 0.3333, 0.6667, 0.3296], ["Ga", 0.3333, 0.1667, 0.3296], ["Ga", 0.5, 0.5, 0.3296], ["Ga", 0.6667, 0.8333, 0.3296], ["Ga", 0.5, 0.0, 0.3296], ["Ga", 0.6667, 0.3333, 0.3296], ["Ga", 0.8333, 0.6667, 0.3296], ["Ga", 0.8333, 0.1667, 0.3296], ["N", 0.1667, 0.6667, 0.3177], ["N", 0.3333, 1.0, 0.3177], ["N", 0.1667, 0.1667, 0.3177], ["N", 0.3333, 0.5, 0.3177], ["N", 0.5, 0.8333, 0.3177], ["N", 0.5, 0.3333, 0.3177], ["N", 0.6667, 0.6667, 0.3177], ["N", 0.8333, 1.0, 0.3177], ["N", 0.6667, 0.1667, 0.3177], ["N", 0.8333, 0.5, 0.3177], ["N", 0.0, 0.8333, 0.3177], ["N", 1.0, 0.3333, 0.3177], ["H", 0.3333, 1.0, 0.2987], ["H", 0.1667, 0.1667, 0.2987], ["H", 0.3333, 0.5, 0.2987], ["H", 0.5, 0.8333, 0.2987], ["H", 0.6667, 0.6667, 0.2987], ["H", 0.6667, 0.1667, 0.2987], ["H", 0.8333, 0.5, 0.2987], ["H", 0.0, 0.8333, 0.2987], ["H", 1.0, 0.3333, 0.2987], ["Ga", 0.0127, 0.5016, 0.9969], ["Ga", 0.1641, 0.831, 0.9973], ["Ga", 0.0007, 0.9977, 0.9979], ["Ga", 0.1605, 0.3247, 0.0087], ["Ga", 0.3474, 0.6581, 0.002], ["Ga", 0.3343, 0.1698, 0.9963], ["Ga", 0.497, 0.5176, 0.0006], ["Ga", 0.6657, 0.8339, 0.0084], ["Ga", 0.4917, 0.9949, 0.9981], ["Ga", 0.6693, 0.3379, 0.0058], ["Ga", 0.8285, 0.6629, 0.9969], ["Ga", 0.8277, 0.1625, 0.998], ["N", 0.1782, 0.6678, 0.0106], ["N", 0.3297, 0.0023, 0.0106], ["N", 0.1666, 0.1606, 0.0122], ["N", 0.3257, 0.4884, 0.0158], ["N", 0.4993, 0.8347, 0.0135], ["N", 0.5022, 0.3444, 0.01], ["N", 0.6682, 0.668, 0.0136], ["N", 0.8347, 0.0015, 0.012], ["N", 0.6615, 0.1648, 0.0113], ["N", 0.8426, 0.5021, 0.0106], ["N", 0.9951, 0.8281, 0.0106], ["N", 0.994, 0.3282, 0.012], ["Ga", 0.1679, 0.6677, 0.0474], ["Ga", 0.332, 0.9997, 0.0472], ["Ga", 0.167, 0.1628, 0.049], ["Ga", 0.3337, 0.5003, 0.0511], ["Ga", 0.498, 0.8341, 0.0498], ["Ga", 0.4977, 0.3337, 0.0482], ["Ga", 0.6679, 0.665, 0.0497], ["Ga", 0.8367, 0.0028, 0.0489], ["Ga", 0.6656, 0.1642, 0.0485], ["Ga", 0.837, 0.5029, 0.0482], ["Ga", 0.9996, 0.8324, 0.0472], ["Ga", 0.9968, 0.3336, 0.0489], ["N", 0.0, 0.5, 0.0604], ["N", 0.1667, 0.8333, 0.0604], ["N", 0.0, 0.0, 0.0604], ["N", 0.1667, 0.3333, 0.0604], ["N", 0.3333, 0.6667, 0.0604], ["N", 0.3333, 0.1667, 0.0604], ["N", 0.5, 0.5, 0.0604], ["N", 0.6667, 0.8333, 0.0604], ["N", 0.5, 0.0, 0.0604], ["N", 0.6667, 0.3333, 0.0604], ["N", 0.8333, 0.6667, 0.0604], ["N", 0.8333, 0.1667, 0.0604], ["Ga", 0.0, 0.5, 0.0969], ["Ga", 0.1667, 0.8333, 0.0969], ["Ga", 0.0, 0.0, 0.0969], ["Ga", 0.1667, 0.3333, 0.0969], ["Ga", 0.3333, 0.6667, 0.0969], ["Ga", 0.3333, 0.1667, 0.0969], ["Ga", 0.5, 0.5, 0.0969], ["Ga", 0.6667, 0.8333, 0.0969], ["Ga", 0.5, 0.0, 0.0969], ["Ga", 0.6667, 0.3333, 0.0969], ["Ga", 0.8333, 0.6667, 0.0969], ["Ga", 0.8333, 0.1667, 0.0969], ["N", 0.1667, 0.6667, 0.1088], ["N", 0.3333, 1.0, 0.1088], ["N", 0.1667, 0.1667, 0.1088], ["N", 0.3333, 0.5, 0.1088], ["N", 0.5, 0.8333, 0.1088], ["N", 0.5, 0.3333, 0.1088], ["N", 0.6667, 0.6667, 0.1088], ["N", 0.8333, 1.0, 0.1088], ["N", 0.6667, 0.1667, 0.1088], ["N", 0.8333, 0.5, 0.1088], ["N", 0.0, 0.8333, 0.1088], ["N", 1.0, 0.3333, 0.1088], ["Ga", 0.1667, 0.6667, 0.1454], ["Ga", 0.3333, 1.0, 0.1454], ["Ga", 0.1667, 0.1667, 0.1454], ["Ga", 0.3333, 0.5, 0.1454], ["Ga", 0.5, 0.8333, 0.1454], ["Ga", 0.5, 0.3333, 0.1454], ["Ga", 0.6667, 0.6667, 0.1454], ["Ga", 0.8333, 1.0, 0.1454], ["Ga", 0.6667, 0.1667, 0.1454], ["Ga", 0.8333, 0.5, 0.1454], ["Ga", 0.0, 0.8333, 0.1454], ["Ga", 1.0, 0.3333, 0.1454], ["N", 0.0, 0.5, 0.1573], ["N", 0.1667, 0.8333, 0.1573], ["N", 0.0, 0.0, 0.1573], ["N", 0.1667, 0.3333, 0.1573], ["N", 0.3333, 0.6667, 0.1573], ["N", 0.3333, 0.1667, 0.1573], ["N", 0.5, 0.5, 0.1573], ["N", 0.6667, 0.8333, 0.1573], ["N", 0.5, 0.0, 0.1573], ["N", 0.6667, 0.3333, 0.1573], ["N", 0.8333, 0.6667, 0.1573], ["N", 0.8333, 0.1667, 0.1573], ["Ga", 0.0, 0.5, 0.1938], ["Ga", 0.1667, 0.8333, 0.1938], ["Ga", 0.0, 0.0, 0.1938], ["Ga", 0.1667, 0.3333, 0.1938], ["Ga", 0.3333, 0.6667, 0.1938], ["Ga", 0.3333, 0.1667, 0.1938], ["Ga", 0.5, 0.5, 0.1938], ["Ga", 0.6667, 0.8333, 0.1938], ["Ga", 0.5, 0.0, 0.1938], ["Ga", 0.6667, 0.3333, 0.1938], ["Ga", 0.8333, 0.6667, 0.1938], ["Ga", 0.8333, 0.1667, 0.1938], ["N", 0.1667, 0.6667, 0.2058], ["N", 0.3333, 1.0, 0.2058], ["N", 0.1667, 0.1667, 0.2058], ["N", 0.3333, 0.5, 0.2058], ["N", 0.5, 0.8333, 0.2058], ["N", 0.5, 0.3333, 0.2058], ["N", 0.6667, 0.6667, 0.2058], ["N", 0.8333, 1.0, 0.2058], ["N", 0.6667, 0.1667, 0.2058], ["N", 0.8333, 0.5, 0.2058], ["N", 0.0, 0.8333, 0.2058], ["N", 1.0, 0.3333, 0.2058], ["H", 0.3333, 1.0, 0.2248], ["H", 0.1667, 0.1667, 0.2248], ["H", 0.3333, 0.5, 0.2248], ["H", 0.5, 0.8333, 0.2248], ["H", 0.6667, 0.6667, 0.2248], ["H", 0.6667, 0.1667, 0.2248], ["H", 0.8333, 0.5, 0.2248], ["H", 0.0, 0.8333, 0.2248], ["H", 1.0, 0.3333, 0.2248], ["O", 0.1286, 0.5941, 0.6177], ["O", 0.9734, 0.35, 0.9076], ["Ba", 0.2599, 0.0571, 0.6998], ["O", 0.204, 0.7177, 0.9055], ["Ba", 0.7898, 0.2365, 0.8766], ["O", 0.4548, 0.2736, 0.7201], ["O", 0.0007, 0.0191, 0.9646], ["O", 0.8205, 0.9533, 0.6702], ["O", 0.6746, 0.2918, 0.6099], ["O", 0.7655, 0.1144, 0.5593], ["O", 0.4975, 0.1233, 0.8674], ["O", 0.3471, 0.4082, 0.9062], ["O", 0.9218, 0.3453, 0.6697], ["O", 0.0118, 0.9831, 0.7257], ["Ba", 0.7128, 0.3325, 0.7022], ["O", 0.5601, 0.87, 0.6126], ["O", 0.4257, 0.4773, 0.6102], ["O", 0.4003, 0.8167, 0.7291], ["Ba", 0.7523, 0.1203, 0.6397], ["O", 0.9977, 0.18, 0.6175], ["Ba", 0.5016, 0.057, 0.5849], ["O", 0.7599, 0.8091, 0.7716], ["O", 0.7104, 0.3832, 0.8398], ["Ba", 0.7657, 0.8837, 0.5797], ["La", 0.8863, 0.0451, 0.7584], ["Ba", 0.2982, 0.6096, 0.8116], ["Ba", 0.6111, 0.4558, 0.5834], ["Ba", 0.9763, 0.1674, 0.6959], ["La", 0.6531, 0.5132, 0.808], ["O", 0.7645, 0.1254, 0.73], ["Ba", 0.059, 0.2887, 0.9438], ["Ba", 0.1759, 0.4095, 0.6444], ["O", 0.3216, 0.4858, 0.7339], ["O", 0.4795, 0.9596, 0.9654], ["Ba", 0.76, 0.8641, 0.9461], ["Ba", 0.6403, 0.1417, 0.9353], ["Ba", 0.1533, 0.9846, 0.9336], ["O", 0.179, 0.3691, 0.5602], ["O", 0.288, 0.0267, 0.6158], ["O", 0.2429, 0.248, 0.6759], ["Ba", 0.5237, 0.3545, 0.8764], ["Ba", 0.5715, 0.8853, 0.6934], ["O", 0.4109, 0.2027, 0.5581], ["Ba", 0.9195, 0.5839, 0.93], ["Ba", 0.525, 0.0286, 0.7573], ["O", 0.4636, 0.5293, 0.7898], ["Ba", 0.7565, 0.8419, 0.8784], ["O", 0.8389, 0.7407, 0.6156], ["La", 0.4431, 0.4629, 0.6983], ["O", 0.0792, 0.8013, 0.6677], ["O", 0.9034, 0.8346, 0.9141], ["Ba", 0.5027, 0.4326, 0.9413], ["O", 0.5299, 0.6837, 0.5469], ["Ba", 0.4738, 0.2484, 0.6436], ["O", 0.8852, 0.5841, 0.7952], ["Ba", 0.3029, 0.8383, 0.6428], ["O", 0.0205, 0.5493, 0.5579], ["Ba", 0.0184, 0.9648, 0.6396], ["Ba", 0.3253, 0.6123, 0.5839], ["O", 0.3436, 0.8452, 0.5459], ["O", 0.7875, 0.1367, 0.79], ["O", 0.7338, 0.6731, 0.8392], ["Ba", 0.5974, 0.6817, 0.6388], ["O", 0.3415, 0.2024, 0.9633], ["Ba", 0.8497, 0.7509, 0.6984], ["O", 0.6468, 0.4915, 0.6731], ["Ba", 0.9432, 0.5926, 0.8419], ["O", 0.7963, 0.0508, 0.8494], ["O", 0.4379, 0.7318, 0.8463], ["O", 0.7605, 0.6227, 0.9655], ["O", 0.449, 0.6157, 0.9756], ["O", 0.0177, 0.984, 0.5608], ["Ba", 0.9583, 0.7588, 0.7609], ["O", 0.0839, 0.1659, 0.7803], ["Ba", 0.8222, 0.3683, 0.7688], ["Ba", 0.4296, 0.884, 0.8804], ["O", 0.5694, 0.2852, 0.786], ["O", 0.0493, 0.495, 0.9643], ["O", 0.5101, 0.072, 0.6688], ["La", 0.5137, 0.6895, 0.7543], ["O", 0.6119, 0.6897, 0.7157], ["Ba", 0.3361, 0.297, 0.7633], ["O", 0.645, 0.95, 0.9092], ["O", 0.4748, 0.8302, 0.7846], ["O", 0.3656, 0.6156, 0.6749], ["O", 0.0698, 0.4527, 0.8398], ["Ba", 0.206, 0.1893, 0.5866], ["O", 0.8203, 0.1531, 0.9647], ["O", 0.1412, 0.8099, 0.9639], ["O", 0.6681, 0.3839, 0.9137], ["Ba", 0.1956, 0.6038, 0.7119], ["Ba", 0.5862, 0.1405, 0.8226], ["Ba", 0.9391, 0.3322, 0.5846], ["O", 0.7968, 0.6575, 0.5579], ["Ba", 0.6643, 0.852, 0.8167], ["O", 0.9023, 0.5576, 0.7315], ["Ba", 0.2058, 0.5018, 0.8839], ["Ba", 0.9927, 0.2132, 0.8211], ["Ba", 0.2977, 0.7213, 0.9464], ["Ba", 0.9106, 0.5557, 0.6448], ["Ba", 0.0295, 0.7545, 0.5814]]}, "structure_after_r2scan": {"lattice_angstrom": [[9.567, 5.524, 0.0], [-9.567, 5.524, 0.0], [0.0, 0.0, 53.603]], "sites_fractional": [["Ga", 0.0024, 0.5025, 0.5251], ["Ga", 0.1867, 0.834, 0.5216], ["Ga", 0.0071, 0.9959, 0.5268], ["Ga", 0.1644, 0.3376, 0.5265], ["Ga", 0.3471, 0.6837, 0.5235], ["Ga", 0.3431, 0.1775, 0.5259], ["Ga", 0.5027, 0.5269, 0.522], ["Ga", 0.6554, 0.8196, 0.5207], ["Ga", 0.4832, 0.9879, 0.5215], ["Ga", 0.6632, 0.3346, 0.5174], ["Ga", 0.8331, 0.6656, 0.5247], ["Ga", 0.8204, 0.1532, 0.5266], ["N", 0.1697, 0.6619, 0.5105], ["N", 0.3335, 0.0118, 0.5099], ["N", 0.1698, 0.1703, 0.5139], ["N", 0.3274, 0.5037, 0.5114], ["N", 0.5058, 0.8408, 0.5084], ["N", 0.5021, 0.35, 0.5121], ["N", 0.6758, 0.669, 0.5087], ["N", 0.8327, 0.9916, 0.5136], ["N", 0.6565, 0.1617, 0.5124], ["N", 0.834, 0.4992, 0.5115], ["N", 0.0093, 0.8296, 0.5132], ["N", 0.99, 0.3259, 0.5136], ["Ga", 0.1669, 0.6653, 0.4748], ["Ga", 0.3329, 0.0019, 0.4742], ["Ga", 0.1669, 0.1673, 0.4768], ["Ga", 0.331, 0.4997, 0.4753], ["Ga", 0.5001, 0.8334, 0.4732], ["Ga", 0.4979, 0.3352, 0.4749], ["Ga", 0.6681, 0.6665, 0.4736], ["Ga", 0.8343, 0.9991, 0.4763], ["Ga", 0.6662, 0.1643, 0.475], ["Ga", 0.8357, 0.5023, 0.4749], ["Ga", 0.0012, 0.8333, 0.4762], ["Ga", 0.9989, 0.3323, 0.4767], ["N", 0.0, 0.5, 0.463], ["N", 0.1667, 0.8333, 0.463], ["N", 0.0, 0.0, 0.463], ["N", 0.1667, 0.3333, 0.463], ["N", 0.3333, 0.6667, 0.463], ["N", 0.3333, 0.1667, 0.463], ["N", 0.5, 0.5, 0.463], ["N", 0.6667, 0.8333, 0.463], ["N", 0.5, 0.0, 0.463], ["N", 0.6667, 0.3333, 0.463], ["N", 0.8333, 0.6667, 0.463], ["N", 0.8333, 0.1667, 0.463], ["Ga", 0.0, 0.5, 0.4265], ["Ga", 0.1667, 0.8333, 0.4265], ["Ga", 0.0, 0.0, 0.4265], ["Ga", 0.1667, 0.3333, 0.4265], ["Ga", 0.3333, 0.6667, 0.4265], ["Ga", 0.3333, 0.1667, 0.4265], ["Ga", 0.5, 0.5, 0.4265], ["Ga", 0.6667, 0.8333, 0.4265], ["Ga", 0.5, 0.0, 0.4265], ["Ga", 0.6667, 0.3333, 0.4265], ["Ga", 0.8333, 0.6667, 0.4265], ["Ga", 0.8333, 0.1667, 0.4265], ["N", 0.1667, 0.6667, 0.4146], ["N", 0.3333, 1.0, 0.4146], ["N", 0.1667, 0.1667, 0.4146], ["N", 0.3333, 0.5, 0.4146], ["N", 0.5, 0.8333, 0.4146], ["N", 0.5, 0.3333, 0.4146], ["N", 0.6667, 0.6667, 0.4146], ["N", 0.8333, 1.0, 0.4146], ["N", 0.6667, 0.1667, 0.4146], ["N", 0.8333, 0.5, 0.4146], ["N", 0.0, 0.8333, 0.4146], ["N", 1.0, 0.3333, 0.4146], ["Ga", 0.1667, 0.6667, 0.3781], ["Ga", 0.3333, 1.0, 0.3781], ["Ga", 0.1667, 0.1667, 0.3781], ["Ga", 0.3333, 0.5, 0.3781], ["Ga", 0.5, 0.8333, 0.3781], ["Ga", 0.5, 0.3333, 0.3781], ["Ga", 0.6667, 0.6667, 0.3781], ["Ga", 0.8333, 1.0, 0.3781], ["Ga", 0.6667, 0.1667, 0.3781], ["Ga", 0.8333, 0.5, 0.3781], ["Ga", 0.0, 0.8333, 0.3781], ["Ga", 1.0, 0.3333, 0.3781], ["N", 0.0, 0.5, 0.3661], ["N", 0.1667, 0.8333, 0.3661], ["N", 0.0, 0.0, 0.3661], ["N", 0.1667, 0.3333, 0.3661], ["N", 0.3333, 0.6667, 0.3661], ["N", 0.3333, 0.1667, 0.3661], ["N", 0.5, 0.5, 0.3661], ["N", 0.6667, 0.8333, 0.3661], ["N", 0.5, 0.0, 0.3661], ["N", 0.6667, 0.3333, 0.3661], ["N", 0.8333, 0.6667, 0.3661], ["N", 0.8333, 0.1667, 0.3661], ["Ga", 0.0, 0.5, 0.3296], ["Ga", 0.1667, 0.8333, 0.3296], ["Ga", 0.0, 0.0, 0.3296], ["Ga", 0.1667, 0.3333, 0.3296], ["Ga", 0.3333, 0.6667, 0.3296], ["Ga", 0.3333, 0.1667, 0.3296], ["Ga", 0.5, 0.5, 0.3296], ["Ga", 0.6667, 0.8333, 0.3296], ["Ga", 0.5, 0.0, 0.3296], ["Ga", 0.6667, 0.3333, 0.3296], ["Ga", 0.8333, 0.6667, 0.3296], ["Ga", 0.8333, 0.1667, 0.3296], ["N", 0.1667, 0.6667, 0.3177], ["N", 0.3333, 1.0, 0.3177], ["N", 0.1667, 0.1667, 0.3177], ["N", 0.3333, 0.5, 0.3177], ["N", 0.5, 0.8333, 0.3177], ["N", 0.5, 0.3333, 0.3177], ["N", 0.6667, 0.6667, 0.3177], ["N", 0.8333, 1.0, 0.3177], ["N", 0.6667, 0.1667, 0.3177], ["N", 0.8333, 0.5, 0.3177], ["N", 0.0, 0.8333, 0.3177], ["N", 1.0, 0.3333, 0.3177], ["H", 0.3333, 1.0, 0.2987], ["H", 0.1667, 0.1667, 0.2987], ["H", 0.3333, 0.5, 0.2987], ["H", 0.5, 0.8333, 0.2987], ["H", 0.6667, 0.6667, 0.2987], ["H", 0.6667, 0.1667, 0.2987], ["H", 0.8333, 0.5, 0.2987], ["H", 0.0, 0.8333, 0.2987], ["H", 1.0, 0.3333, 0.2987], ["Ga", 0.0132, 0.5016, 0.9971], ["Ga", 0.1642, 0.8309, 0.9973], ["Ga", 0.0008, 0.9979, 0.9974], ["Ga", 0.1615, 0.3256, 0.0079], ["Ga", 0.3479, 0.6592, 0.0015], ["Ga", 0.3355, 0.1685, 0.9963], ["Ga", 0.4994, 0.5181, 0.0002], ["Ga", 0.6647, 0.8325, 0.0067], ["Ga", 0.4917, 0.9934, 0.9977], ["Ga", 0.6696, 0.3385, 0.0052], ["Ga", 0.8294, 0.6628, 0.9968], ["Ga", 0.8282, 0.1632, 0.9978], ["N", 0.1785, 0.6682, 0.0108], ["N", 0.3305, 0.0014, 0.0107], ["N", 0.1675, 0.1612, 0.0119], ["N", 0.3268, 0.4892, 0.0153], ["N", 0.4999, 0.8345, 0.0135], ["N", 0.5024, 0.3441, 0.0102], ["N", 0.6695, 0.6685, 0.0135], ["N", 0.8341, 0.0007, 0.0117], ["N", 0.6611, 0.1649, 0.0111], ["N", 0.8432, 0.5019, 0.0108], ["N", 0.9957, 0.829, 0.0106], ["N", 0.9947, 0.3281, 0.0121], ["Ga", 0.1682, 0.6678, 0.0472], ["Ga", 0.3322, 0.9996, 0.047], ["Ga", 0.167, 0.163, 0.0486], ["Ga", 0.3336, 0.5002, 0.0506], ["Ga", 0.4986, 0.8342, 0.0495], ["Ga", 0.4979, 0.334, 0.0479], ["Ga", 0.6681, 0.6657, 0.0493], ["Ga", 0.8359, 0.0019, 0.0484], ["Ga", 0.6653, 0.1644, 0.0481], ["Ga", 0.837, 0.5028, 0.0479], ["Ga", 0.9995, 0.8325, 0.047], ["Ga", 0.9971, 0.3334, 0.0487], ["N", 0.0, 0.5, 0.0604], ["N", 0.1667, 0.8333, 0.0604], ["N", 0.0, 0.0, 0.0604], ["N", 0.1667, 0.3333, 0.0604], ["N", 0.3333, 0.6667, 0.0604], ["N", 0.3333, 0.1667, 0.0604], ["N", 0.5, 0.5, 0.0604], ["N", 0.6667, 0.8333, 0.0604], ["N", 0.5, 0.0, 0.0604], ["N", 0.6667, 0.3333, 0.0604], ["N", 0.8333, 0.6667, 0.0604], ["N", 0.8333, 0.1667, 0.0604], ["Ga", 0.0, 0.5, 0.0969], ["Ga", 0.1667, 0.8333, 0.0969], ["Ga", 0.0, 0.0, 0.0969], ["Ga", 0.1667, 0.3333, 0.0969], ["Ga", 0.3333, 0.6667, 0.0969], ["Ga", 0.3333, 0.1667, 0.0969], ["Ga", 0.5, 0.5, 0.0969], ["Ga", 0.6667, 0.8333, 0.0969], ["Ga", 0.5, 0.0, 0.0969], ["Ga", 0.6667, 0.3333, 0.0969], ["Ga", 0.8333, 0.6667, 0.0969], ["Ga", 0.8333, 0.1667, 0.0969], ["N", 0.1667, 0.6667, 0.1088], ["N", 0.3333, 1.0, 0.1088], ["N", 0.1667, 0.1667, 0.1088], ["N", 0.3333, 0.5, 0.1088], ["N", 0.5, 0.8333, 0.1088], ["N", 0.5, 0.3333, 0.1088], ["N", 0.6667, 0.6667, 0.1088], ["N", 0.8333, 1.0, 0.1088], ["N", 0.6667, 0.1667, 0.1088], ["N", 0.8333, 0.5, 0.1088], ["N", 0.0, 0.8333, 0.1088], ["N", 1.0, 0.3333, 0.1088], ["Ga", 0.1667, 0.6667, 0.1454], ["Ga", 0.3333, 1.0, 0.1454], ["Ga", 0.1667, 0.1667, 0.1454], ["Ga", 0.3333, 0.5, 0.1454], ["Ga", 0.5, 0.8333, 0.1454], ["Ga", 0.5, 0.3333, 0.1454], ["Ga", 0.6667, 0.6667, 0.1454], ["Ga", 0.8333, 1.0, 0.1454], ["Ga", 0.6667, 0.1667, 0.1454], ["Ga", 0.8333, 0.5, 0.1454], ["Ga", 0.0, 0.8333, 0.1454], ["Ga", 1.0, 0.3333, 0.1454], ["N", 0.0, 0.5, 0.1573], ["N", 0.1667, 0.8333, 0.1573], ["N", 0.0, 0.0, 0.1573], ["N", 0.1667, 0.3333, 0.1573], ["N", 0.3333, 0.6667, 0.1573], ["N", 0.3333, 0.1667, 0.1573], ["N", 0.5, 0.5, 0.1573], ["N", 0.6667, 0.8333, 0.1573], ["N", 0.5, 0.0, 0.1573], ["N", 0.6667, 0.3333, 0.1573], ["N", 0.8333, 0.6667, 0.1573], ["N", 0.8333, 0.1667, 0.1573], ["Ga", 0.0, 0.5, 0.1938], ["Ga", 0.1667, 0.8333, 0.1938], ["Ga", 0.0, 0.0, 0.1938], ["Ga", 0.1667, 0.3333, 0.1938], ["Ga", 0.3333, 0.6667, 0.1938], ["Ga", 0.3333, 0.1667, 0.1938], ["Ga", 0.5, 0.5, 0.1938], ["Ga", 0.6667, 0.8333, 0.1938], ["Ga", 0.5, 0.0, 0.1938], ["Ga", 0.6667, 0.3333, 0.1938], ["Ga", 0.8333, 0.6667, 0.1938], ["Ga", 0.8333, 0.1667, 0.1938], ["N", 0.1667, 0.6667, 0.2058], ["N", 0.3333, 1.0, 0.2058], ["N", 0.1667, 0.1667, 0.2058], ["N", 0.3333, 0.5, 0.2058], ["N", 0.5, 0.8333, 0.2058], ["N", 0.5, 0.3333, 0.2058], ["N", 0.6667, 0.6667, 0.2058], ["N", 0.8333, 1.0, 0.2058], ["N", 0.6667, 0.1667, 0.2058], ["N", 0.8333, 0.5, 0.2058], ["N", 0.0, 0.8333, 0.2058], ["N", 1.0, 0.3333, 0.2058], ["H", 0.3333, 1.0, 0.2248], ["H", 0.1667, 0.1667, 0.2248], ["H", 0.3333, 0.5, 0.2248], ["H", 0.5, 0.8333, 0.2248], ["H", 0.6667, 0.6667, 0.2248], ["H", 0.6667, 0.1667, 0.2248], ["H", 0.8333, 0.5, 0.2248], ["H", 0.0, 0.8333, 0.2248], ["H", 1.0, 0.3333, 0.2248], ["O", 0.1187, 0.5785, 0.6178], ["O", 0.9749, 0.3666, 0.9085], ["Ba", 0.2371, 0.035, 0.7002], ["O", 0.2135, 0.7281, 0.9055], ["Ba", 0.7976, 0.215, 0.8772], ["O", 0.4399, 0.2489, 0.7202], ["O", 0.0017, 0.02, 0.9642], ["O", 0.795, 0.9329, 0.6656], ["O", 0.6706, 0.2848, 0.6093], ["O", 0.7628, 0.109, 0.5589], ["O", 0.5189, 0.1201, 0.8666], ["O", 0.321, 0.3918, 0.9093], ["O", 0.8959, 0.3133, 0.6669], ["O", 0.0025, 0.9713, 0.723], ["Ba", 0.6634, 0.2614, 0.697], ["O", 0.5444, 0.8414, 0.6097], ["O", 0.4154, 0.454, 0.6117], ["O", 0.4085, 0.8016, 0.731], ["Ba", 0.7361, 0.0985, 0.6369], ["O", 0.9886, 0.1602, 0.6162], ["Ba", 0.4881, 0.0441, 0.585], ["O", 0.7693, 0.8014, 0.7699], ["O", 0.7158, 0.3893, 0.8402], ["Ba", 0.7607, 0.8752, 0.5799], ["La", 0.8928, 0.0347, 0.7564], ["Ba", 0.3305, 0.6207, 0.8148], ["Ba", 0.6167, 0.4541, 0.585], ["Ba", 0.953, 0.1403, 0.693], ["La", 0.6698, 0.5183, 0.8072], ["O", 0.7554, 0.0991, 0.7262], ["Ba", 0.0599, 0.2905, 0.9427], ["Ba", 0.1637, 0.3922, 0.6452], ["O", 0.3196, 0.4707, 0.7356], ["O", 0.4801, 0.953, 0.9652], ["Ba", 0.7616, 0.8675, 0.9441], ["Ba", 0.6373, 0.1455, 0.9357], ["Ba", 0.1536, 0.9806, 0.9331], ["O", 0.1774, 0.3647, 0.56], ["O", 0.2716, 0.9998, 0.614], ["O", 0.2354, 0.2279, 0.6739], ["Ba", 0.5313, 0.3418, 0.8754], ["Ba", 0.5617, 0.854, 0.6929], ["O", 0.4096, 0.1966, 0.5578], ["Ba", 0.915, 0.5793, 0.929], ["Ba", 0.5399, 0.0245, 0.7566], ["O", 0.4714, 0.5248, 0.7906], ["Ba", 0.7736, 0.8403, 0.8749], ["O", 0.8207, 0.7103, 0.6147], ["La", 0.4316, 0.4427, 0.6988], ["O", 0.0628, 0.7843, 0.6676], ["O", 0.9029, 0.8258, 0.914], ["Ba", 0.496, 0.4302, 0.9408], ["O", 0.5194, 0.6809, 0.5462], ["Ba", 0.4455, 0.2347, 0.6422], ["O", 0.9008, 0.5798, 0.7949], ["Ba", 0.2818, 0.8173, 0.6436], ["O", 0.0101, 0.5416, 0.5579], ["Ba", 0.9971, 0.9392, 0.6396], ["Ba", 0.3319, 0.6095, 0.5867], ["O", 0.3421, 0.8463, 0.5462], ["O", 0.8142, 0.1515, 0.7868], ["O", 0.7779, 0.6953, 0.8364], ["Ba", 0.5927, 0.6627, 0.6408], ["O", 0.3486, 0.1957, 0.9633], ["Ba", 0.8542, 0.7159, 0.7041], ["O", 0.6261, 0.4572, 0.6711], ["Ba", 0.9559, 0.5912, 0.8416], ["O", 0.8333, 0.061, 0.8473], ["O", 0.4859, 0.7414, 0.849], ["O", 0.7586, 0.6163, 0.9658], ["O", 0.4555, 0.6207, 0.9755], ["O", 0.0156, 0.9776, 0.5604], ["Ba", 0.9999, 0.7907, 0.7676], ["O", 0.089, 0.1147, 0.7799], ["Ba", 0.8396, 0.3855, 0.7646], ["Ba", 0.4459, 0.8823, 0.8807], ["O", 0.5902, 0.2933, 0.7847], ["O", 0.0547, 0.4957, 0.9648], ["O", 0.503, 0.0614, 0.6686], ["La", 0.5152, 0.6779, 0.7544], ["O", 0.6054, 0.6648, 0.7151], ["Ba", 0.3469, 0.2855, 0.7643], ["O", 0.6748, 0.9754, 0.9075], ["O", 0.494, 0.8344, 0.7859], ["O", 0.3567, 0.5945, 0.6752], ["O", 0.0967, 0.4587, 0.8398], ["Ba", 0.2004, 0.1818, 0.5866], ["O", 0.8195, 0.1567, 0.9646], ["O", 0.1395, 0.8089, 0.9641], ["O", 0.6601, 0.3791, 0.9149], ["Ba", 0.1909, 0.5968, 0.7156], ["Ba", 0.6174, 0.1542, 0.8204], ["Ba", 0.9391, 0.3275, 0.5852], ["O", 0.7916, 0.6567, 0.5574], ["Ba", 0.6951, 0.8624, 0.8146], ["O", 0.9657, 0.6077, 0.7349], ["Ba", 0.2055, 0.5019, 0.8844], ["Ba", 0.0186, 0.2205, 0.8178], ["Ba", 0.2911, 0.716, 0.9463], ["Ba", 0.8847, 0.5258, 0.6449], ["Ba", 0.0257, 0.7454, 0.5824]]}, "definitions": "The barrier for holes is the channel's valence edge less the insulator's, and that for electrons is the insulator's conduction edge less the channel's. By our own rule, the glass's valence edge passes over one filled level for every 20 anions, which in oxides usually puts it 0.2 to 0.7 eV under the highest, and with nitrogen can put it further. Its conduction edge passes over up to as many empty levels that are spread over fewer than ten atoms.", "run_times": ["r²SCAN and HSE06 on the channel's crystal (4 atoms): 11 s on 16 vCPUs (Intel Xeon).", "melt, quench and vibrations of the glass with PET-MAD, 6 runs (88 atoms): 1,085 to 1,331 s each on 4 vCPUs (AMD EPYC).", "r²SCAN relaxation of the glass in the DFT code, 6 runs (88 atoms): 281 to 1,366 s each on 16 vCPUs (AMD EPYC, Intel Xeon).", "levels of the glass in the DFT code, once with HSE06 and twice with dielectric-dependent PBE0, 6 runs (88 atoms): 276 to 841 s each on 16 vCPUs (AMD EPYC, Intel Xeon).", "melt and quench of the insulator on the channel with PET-MAD, 10 runs (269 atoms): 839 to 2,371 s each on 16 vCPUs (AMD EPYC).", "r²SCAN relaxation of the stack in the DFT code, 10 runs (359 atoms): 612 to 1,349 s each on 16 vCPUs (AMD EPYC, Intel Xeon)."]}